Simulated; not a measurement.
{"formula": "ScGaF6", "space_group": "Fm-3m", "property": "effective masses", "method": {"name": "r²SCAN without spin–orbit coupling or phonons, as the bare bands' conductivity masses, averaged over each edge's carriers at 300 K", "program": "The DFT code and BoltzTraP2 26.3.1"}, "notes": ["The distance to the next band is the least at one k-point, among the states within 0.1 eV of the edge.", "Values are capped at 50 mₑ. A heavier mass is only rough, and the interpolation's noise can make it far too light.", "The remaining notes are on the crystal's structure and ground state.", "The gap of a halide in r²SCAN is typically 25 to 35% too narrow, by our tests."], "caution": "Some of these results are doubtful; see the notes after them.", "structure": {"cell": {"a": 7.789}, "sites": [["Sc", "4a", 0, 0, 0], ["Ga", "4b", 0.5, 0.5, 0.5], ["F", "24e", 0.2582, 0, 0]], "relaxed_in": "r²SCAN", "starting_structure": "a calculated one from the Alexandria database"}, "values": {"electron_mass_mₑ": 32, "electron_density_of_states_mass_mₑ": "over 50", "conduction_bottom_at": "L", "distance_to_the_next_conduction_band_eV": 0.0, "hole_mass_mₑ": 3.7, "hole_density_of_states_mass_mₑ": 17, "effective_density_of_valence_states_at_300_K_per_cm3": 1.7e+21, "valence_top_at": "Γ", "distance_to_the_next_valence_band_eV": 0.0}, "ground_state": {"method": "r²SCAN", "program": "dft", "energy_above_hull_meV_per_atom": 6, "magnetic_order": "none"}, "notes_on_the_results": {"notes": ["The conduction band comes within 0.02 eV of its bottom at Γ too.", "Electrons, whose edge lies at L: 31.8 mₑ in all directions. Their band comes within 0.02 eV of that edge at Γ, where the gap counts as direct. Their density-of-states mass, with all bands and valleys, is 53 mₑ. At the edge's own wavevector, the next band lies 0.08 eV higher. Among the states within 0.1 eV of the edge, that vertical distance falls to zero.", "Three bands meet at the valence top.", "The remaining notes are on the crystal's structure and ground state.", "The crystal lies 6 meV per atom above another structure of this formula, one from our own calculations in space group R-3."], "on_the_method": {"known_error": "We have no test on bands as narrow as its electrons' and holes', whose masses depend strongly on the functional, and whose real carriers often hop as small polarons."}}, "run_times": {"this_property": ["r²SCAN single point with band energies, 4 runs (8 atoms, 4×4×4 k-mesh): from 6 s (bands at 22 k-points) to 9 s (bands at 156 k-points) on 4 vCPUs (AMD EPYC), summing to 29 s.", "r²SCAN single point with band energies, 2 runs (8 atoms, 4×4×4 k-mesh, bands at 320 k-points): 9 to 10 s each on 16 vCPUs (AMD EPYC).", "BoltzTraP2, band interpolation and Boltzmann transport (8 atoms, 8 bands, 275 irreducible k-points): 11 s on 4 vCPUs (AMD EPYC).", "Together these used 7.7 vCPU-minutes."]}}